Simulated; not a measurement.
{"formula": "Ba2RhPtN", "space_group": "P4/mmm", "property": "plasma frequency and Fermi velocity", "method": {"name": "r²SCAN+rVV10", "program": "The DFT code and BoltzTraP2 26.3.1", "known_error": "In our tests on 28 metals, its plasma frequencies missed the measured ones by 13% in the median and were mostly too high, most of all in the magnets Fe and FeSn, at 1.7 and 2.6 times the measured."}, "notes": ["BoltzTraP2 interpolated the bands from 7356 irreducible k-points. The sums over the Fermi surface are at 300 K, without spin–orbit coupling. The plasma frequency is Drude's, unscreened. All electrons are taken to have one mean free path λ, which isn't calculated. Correlations that make electrons heavier are left out.", "These are the figures of the magnetic order that is given, and can change much with that order."], "caution": "Some of these results are doubtful; see the notes after them.", "structure": {"cell": {"a": 5.644, "c": 3.742}, "sites": [["Ba", "2e", 0, 0.5, 0.5], ["Rh", "1a", 0, 0, 0], ["Pt", "1c", 0.5, 0.5, 0], ["N", "1b", 0, 0, 0.5]], "relaxed_in": "r²SCAN+rVV10", "starting_structure": "a calculated one from the Alexandria database"}, "values": {"plasma_frequency_eV": 0.48, "rms_fermi_velocity_1e5_m_per_s": 3.01, "resistivity_times_mean_free_path_1e-16_ohm_m2": 790, "lowest_plasma_frequency_eV": 0.28, "highest_plasma_frequency_eV": 0.72, "resistivity_times_mean_free_path_along_best_axis_1e-16_ohm_m2": 332, "resistivity_times_mean_free_path_along_worst_axis_1e-16_ohm_m2": null}, "ground_state": {"method": "r²SCAN+rVV10", "program": "dft", "energy_above_hull_meV_per_atom": 68, "magnetic_order": "antiferromagnetic"}, "notes_on_the_results": {"notes": ["The plasma frequency is 0.28 eV in the ab plane and 0.72 along c, with a root mean square of 0.48. On their own k-mesh, these sums have 0.023 states per eV and atom at the Fermi level.", "The resistivity times λ is 2600 × 10⁻¹⁶ Ω m² in the ab plane and 332 along c, with a harmonic mean of 790. A product of over 999 isn't given as a value, since it is only rough, and the k-mesh's noise can make it far too low.", "In this method it has few carriers, whose number rests on a slight overlap of the bands, so these figures are only rough.", "The remaining notes are on the crystal's structure and ground state.", "Only some starts reach its moments, and DFT often gives such a metal moments that the real one lacks, so this one's may not be real.", "The ground state's bands, in r²SCAN+rVV10, touch or overlap only slightly, and that functional can close a real gap.", "Spin–orbit coupling takes the ground state's density of states at the Fermi level from 0.07 to 0.12 per eV per atom."]}, "run_times": {"this_property": ["r²SCAN+rVV10 single point with band energies, 24 runs (10 atoms, 512 k-points, spin-polarised): from 18 s (bands at 58 k-points) to 69 s (bands at 320 k-points) on 16 vCPUs, summing to 17 min.", "BoltzTraP2, band interpolation and Boltzmann transport, 5 runs (10 atoms, 10 bands): from 9 s (58 irreducible k-points) to 64 s (2,595 irreducible k-points) on 4 vCPUs (AMD EPYC), summing to 1.9 min.", "BoltzTraP2, band interpolation and Boltzmann transport (10 atoms, 10 bands, 7,356 irreducible k-points): 3.2 min on 32 vCPUs (Intel Xeon).", "Together these used 6.3 vCPU-hours."]}}